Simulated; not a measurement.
{"formula": "K2GeF6", "space_group": "P-3m1", "property": "effective masses", "method": {"name": "r²SCAN without spin–orbit coupling or phonons, as the bare bands' conductivity masses, averaged over each edge's carriers at 300 K", "program": "The DFT code and BoltzTraP2 26.3.1", "known_error": "We have no test on bands as narrow as its holes', whose masses depend strongly on the functional, and whose real carriers often hop as small polarons, while in our tests the electrons' masses of 12 semiconductors were 8% off HSE06's."}, "notes": ["A carrier's mass is the harmonic mean over directions.", "The distance to the next band is the least at one k-point, among the states within 0.1 eV of the edge.", "Coordinates of k are in the reciprocal axes of the conventional cell.", "The remaining notes are on the crystal's structure and ground state.", "The gap of a halide in r²SCAN is typically 25 to 35% too narrow, by our tests."], "structure": {"cell": {"a": 5.61, "c": 4.614}, "sites": [["K", "2d", "1/3", "2/3", 0.2991], ["Ge", "1a", 0, 0, 0], ["F", "6i", 0.1539, 0.8461, 0.7805]], "relaxed_in": "r²SCAN", "starting_structure": "a measured one from the Crystallography Open Database"}, "values": {"electron_mass_mₑ": 0.67, "electron_masses_by_direction_mₑ": {"in the ab plane": 0.64, "along c": 0.73}, "electron_density_of_states_mass_mₑ": 0.66, "effective_density_of_conduction_states_at_300_K_per_cm3": 1.4e+19, "conduction_bottom_at": "Γ", "distance_to_the_next_conduction_band_eV": 3.9, "hole_mass_mₑ": 14, "hole_masses_by_direction_mₑ": {"in the ab plane": 12, "along c": 24}, "hole_density_of_states_mass_mₑ": 31, "effective_density_of_valence_states_at_300_K_per_cm3": 4.4e+21, "valence_top_at": "near k = (0, 0.14, 0.3)", "distance_to_the_next_valence_band_eV": 0.0}, "ground_state": {"method": "r²SCAN", "program": "dft", "energy_above_hull_meV_per_atom": 0, "magnetic_order": "none"}, "run_times": {"this_property": ["r²SCAN single point with band energies, 3 runs (9 atoms, 80 k-points): from 6 s (bands at 1 k-point) to 8 s (bands at 55 k-points) on 4 vCPUs (AMD EPYC), summing to 21 s.", "r²SCAN single point with band energies, 3 runs (9 atoms, 80 k-points): from 6 s to 9 s (both of those: bands at 320 k-points) on 16 vCPUs (AMD EPYC), summing to 22 s.", "BoltzTraP2, band interpolation and Boltzmann transport (9 atoms, 6 bands, 295 irreducible k-points): 9 s on 4 vCPUs (Intel Xeon).", "Together these used 7.9 vCPU-minutes."]}}